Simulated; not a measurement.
{"conductor": "Al3Hf (D022)", "space_group": "I4/mmm (139)", "shape": "a free-standing wire along [110]", "atoms_in_the_bare_cut's_repeat": "Al31Hf11", "nominal_diameter_nm_at_r²SCAN's_lattice": 1.28, "series": ["The wires of Al3Hf (D022) along [110]", "Conductors' bare wires of about 1.25 nm in diameter"], "about": "The ballistic conductance counts the channels that are open along the current, with the atoms at rest. It's the most that this perfect periodic structure could pass, with ideal contacts, and isn't a resistivity: a real line conducts far less once it's longer than a mean free path, and roughness can scatter its surface's states most.", "method": "Plane-wave PAW DFT in VASP, in r²SCAN, PBEsol, RPBE and PBEsol+SOC, at 450 eV, with the datasets Al and Hf_pv, about 11 Å of vacuum and no dipole correction. The structure is r²SCAN's, and in PBEsol and RPBE it's scaled evenly to that method's own bulk volume, without being relaxed again. PBEsol+SOC adds spin–orbit coupling to PBEsol's converged potential, without further self-consistency. The self-consistent run, which gives the work function, has a Gaussian smearing of 0.06 eV, and k-points that span 60 Å or more. In its fixed potential we took the bands and their slopes at 36 k-points in r²SCAN, on a mesh that is 3 times as fine near the Fermi level. Our own script then continued each level linearly across its cell of that mesh, found the chemical potential at 300 K, and averaged the number of open channels over the electrons' energies. The bulk's values are calculated likewise, along the same direction. The nominal diameter and cross-section are those of a cylinder that holds the conductor's atoms at the bulk's mean volume for an atom. The excess energy is at 0 K, over as much of the bulk crystal as its atoms make, with the rest as Hf metal. That is a lower bound, as the conductor may form a richer compound before it can stand beside that element. 1 fΩ m² is 10⁻¹⁵ Ω m², and one quantum is 77.5 µS.", "structure_found_by": "Of the round cuts of about this diameter through the crystal, we took the one that breaks the fewest bonds for its girth and keeps near the formula, by a count of bonds and not by DFT. It keeps r²SCAN's bulk lattice along its axis, in the shortest repeat. PBEsol relaxed all its atoms, both as cut and from a shaken start with no symmetry. The shaken one ended no lower, to within 11 meV, so r²SCAN then relaxed the other. Longer repeats and other packings weren't searched, so it needn't be the lowest form, and a real wire might reconstruct or break up. r²SCAN's relaxation has 0.1 eV of smearing, and k-points that span 80 Å or more. With those it also tried a start with parallel moments and one with mixed signs. No moment of 0.1 μB stayed that lowers the cell by 3 meV, so the final runs start with no spin.", "tests": "Our sums gave free electrons' exact conductance within 1% in one, two and three dimensions, but they can miscount at a node or a small gap, usually upwards, unless the mesh there is very fine. Several metals' bulk conductances are within about 1% of those that a second code, our DFT code, gave by another method, and CoSi's and CuAl2's within 3%. A finer mesh moved most tested bulks' by at most about 1%. In six wires, of Cu, Ru, Mo, NiAl, CoSi and NbAs, a cutoff of 600 eV, 5 Å more vacuum or denser k-points in the self-consistent run moved r²SCAN's conductance by at most 1.3%, its excess energy by 0.2% and its work function by 0.09 eV (2%). Two other settings matter more. ", "lab_check": "The conductance hasn't been checked against measurements. The work functions missed our check, on 24 clean faces of ten elements, in films of 1.5 nm or more, against Derry, Kern and Worth's recommended values (as arXiv:1902.07811 quotes them). On average r²SCAN's were 0.28 eV (5.9%) off, PBEsol's 0.20 eV (4.2%) and RPBE's 0.41 eV (8.7%), mostly too low, where our mark was 5%. Their changes between faces were 38 to 43% off, against a mark of 35%, though about 89% had the right sign.", "results": {"r²SCAN": {"ballistic_conductance_along": {"[110]": {"in_quanta_of_2e2_over_h": 6.13, "per_area_of_the_cross_section_per_fOhm_m2": 0.369, "the_bulk's_per_fOhm_m2": 0.465, "over_the_bulk's": 0.793, "quanta_with_the_chemical_potential_shifted_by_eV": {"-0.2": 5.67, "-0.1": 5.2, "+0.1": 6.08, "+0.2": 6.89}, "conductivity_over_the_bulk's_if_all_states_had_one_lifetime": 0.323}}, "density_of_states_at_the_chemical_potential_per_eV_and_atom_of_the_conductor": 0.634, "the_bulk's_density_of_states": 0.289, "work_function_eV": 3.99, "excess_energy_eV_per_atom": 0.628, "excess_energy_per_nominal_surface_J_m2": 1.9}, "PBEsol": {"lengths_scaled_by": 0.999, "ballistic_conductance_along": {"[110]": {"in_quanta_of_2e2_over_h": 6.12, "per_area_of_the_cross_section_per_fOhm_m2": 0.369, "the_bulk's_per_fOhm_m2": 0.462, "over_the_bulk's": 0.799, "quanta_with_the_chemical_potential_shifted_by_eV": {"-0.2": 5.64, "-0.1": 5.59, "+0.1": 6.44, "+0.2": 7.35}, "conductivity_over_the_bulk's_if_all_states_had_one_lifetime": 0.328}}, "density_of_states_at_the_chemical_potential_per_eV_and_atom_of_the_conductor": 0.636, "the_bulk's_density_of_states": 0.31, "work_function_eV": 4.01, "excess_energy_eV_per_atom": 0.645, "excess_energy_per_nominal_surface_J_m2": 1.95}, "RPBE": {"lengths_scaled_by": 1.0134, "ballistic_conductance_along": {"[110]": {"in_quanta_of_2e2_over_h": 6.3, "per_area_of_the_cross_section_per_fOhm_m2": 0.369, "the_bulk's_per_fOhm_m2": 0.454, "over_the_bulk's": 0.813, "quanta_with_the_chemical_potential_shifted_by_eV": {"-0.2": 5.08, "-0.1": 5.28, "+0.1": 6.29, "+0.2": 7.25}, "conductivity_over_the_bulk's_if_all_states_had_one_lifetime": 0.335}}, "density_of_states_at_the_chemical_potential_per_eV_and_atom_of_the_conductor": 0.659, "the_bulk's_density_of_states": 0.316, "work_function_eV": 3.85, "excess_energy_eV_per_atom": 0.549, "excess_energy_per_nominal_surface_J_m2": 1.61}, "PBEsol+SOC": {"lengths_scaled_by": 0.999, "ballistic_conductance_along": {"[110]": {"in_quanta_of_2e2_over_h": 5.58, "per_area_of_the_cross_section_per_fOhm_m2": 0.337, "the_bulk's_per_fOhm_m2": 0.456, "over_the_bulk's": 0.738, "quanta_with_the_chemical_potential_shifted_by_eV": {"-0.2": 4.77, "-0.1": 5.42, "+0.1": 6.18, "+0.2": 6.83}, "conductivity_over_the_bulk's_if_all_states_had_one_lifetime": 0.289}}, "density_of_states_at_the_chemical_potential_per_eV_and_atom_of_the_conductor": 0.58, "the_bulk's_density_of_states": 0.309}}, "agreement_on_the_conductance_per_area": {"[110]": {"range_across_methods_as_percent_of_their_mean": 9, "it_is": "below the bulk's in every method"}}, "inside_the_wire": {"about": "In r²SCAN. The shares of the conductance along [110] weigh each state by its projections on the atoms' spheres, which favour d orbitals.", "a_bond_joins_atoms_of_the_ideal_cut_within_A": 3.33, "percent_of_the_bulk's_bonds_lost": 21, "mean_change_in_a_bond's_length_percent": -1.2, "widest_distance_across_between_nuclei_A": 11.4, "percent_of_atoms_that_lost_a_bond": 62, "percent_of_the_conductance_on_those": 79}, "structure_in_r²SCAN": {"repeat_A": [[5.5422, 0.0, 0.0]], "currents'_directions": {"[110]": [1.0, 0.0, 0.0]}, "atoms_A": [["Hf", 0.0, 5.825, 9.47], ["Al", 2.771, 5.825, 9.498], ["Al", 4.172, 7.208, 11.661], ["Al", 1.37, 4.442, 11.661], ["Al", 1.37, 7.208, 11.661], ["Al", 4.172, 4.442, 11.661], ["Hf", 2.771, 8.561, 9.496], ["Al", 0.0, 8.539, 9.482], ["Al", 0.0, 3.111, 9.482], ["Hf", 2.771, 3.089, 9.496], ["Al", 1.349, 7.18, 7.3], ["Al", 4.193, 7.18, 7.3], ["Al", 1.349, 4.47, 7.3], ["Al", 4.193, 4.47, 7.3], ["Hf", 2.771, 5.825, 13.85], ["Al", 0.0, 5.825, 13.74], ["Al", 1.339, 9.935, 11.602], ["Al", 4.203, 9.935, 11.602], ["Al", 4.203, 1.715, 11.602], ["Al", 1.339, 1.715, 11.602], ["Hf", 2.771, 5.825, 5.101], ["Al", 0.0, 5.825, 4.97], ["Al", 4.23, 9.948, 7.366], ["Al", 1.312, 9.948, 7.366], ["Al", 1.312, 1.702, 7.366], ["Al", 4.23, 1.702, 7.366], ["Hf", 0.0, 3.041, 13.778], ["Hf", 0.0, 8.609, 13.778], ["Al", 2.771, 8.819, 13.785], ["Al", 2.771, 2.831, 13.785], ["Hf", 0.0, 8.52, 5.133], ["Al", 2.771, 8.719, 5.506], ["Hf", 0.0, 3.13, 5.133], ["Al", 2.771, 2.931, 5.506], ["Hf", 0.0, 11.283, 9.482], ["Hf", 0.0, 0.367, 9.482], ["Al", 2.771, 11.463, 9.421], ["Al", 2.771, 0.187, 9.421], ["Al", 1.31, 7.247, 15.809], ["Al", 4.232, 4.403, 15.809], ["Al", 4.232, 7.247, 15.809], ["Al", 1.31, 4.403, 15.809]]}, "run_times": ["r²SCAN relaxation of a bulk crystal, in VASP, 4 runs (2 to 4 atoms): 24 to 136 s each on 16 vCPUs (AMD EPYC, Intel Xeon).", "r²SCAN bands of a bulk crystal, in VASP (4 atoms): 878 s on 32 vCPUs (AMD EPYC).", "PBEsol relaxation of a bulk crystal, in VASP, 4 runs (2 to 4 atoms): 10 to 42 s each on 16 vCPUs (AMD EPYC, Intel Xeon).", "PBEsol bands of a bulk crystal, in VASP (4 atoms): 510 s on 32 vCPUs (AMD EPYC).", "RPBE relaxation of a bulk crystal, in VASP, 4 runs (2 to 4 atoms): 14 to 39 s each on 16 vCPUs (AMD EPYC, Intel Xeon).", "RPBE bands of a bulk crystal, in VASP (4 atoms): 536 s on 32 vCPUs (AMD EPYC).", "PBEsol bands with spin–orbit coupling of a bulk crystal, in VASP (4 atoms): 1,892 s on 32 vCPUs (AMD EPYC).", "PBEsol relaxation of a wire, in VASP, 2 runs (42 atoms): 716 to 1,341 s each on 32 vCPUs (AMD EPYC, Intel Xeon).", "r²SCAN relaxation of a wire, in VASP (42 atoms): 1,693 s on 32 vCPUs (AMD EPYC).", "r²SCAN single point of a wire, in VASP, 2 runs (42 atoms): 1,509 to 3,430 s each on 32 vCPUs (AMD EPYC).", "r²SCAN bands of a wire, in VASP (42 atoms): 4,103 s on 32 vCPUs (AMD EPYC).", "r²SCAN single point of a bulk crystal, in VASP, 2 runs (2 to 4 atoms): 69 to 269 s each on 16 vCPUs (AMD EPYC).", "PBEsol bands of a wire, in VASP (42 atoms): 2,044 s on 32 vCPUs (Intel Xeon).", "PBEsol single point of a bulk crystal, in VASP, 2 runs (2 to 4 atoms): 43 to 78 s each on 16 vCPUs (AMD EPYC).", "RPBE bands of a wire, in VASP (42 atoms): 1,843 s on 32 vCPUs (AMD EPYC).", "RPBE single point of a bulk crystal, in VASP, 2 runs (2 to 4 atoms): 26 to 124 s each on 16 vCPUs (AMD EPYC, Intel Xeon).", "PBEsol bands with spin–orbit coupling of a wire, in VASP (42 atoms): 5,650 s on 32 vCPUs (AMD EPYC)."]}